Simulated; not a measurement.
{"fragment": "CH3C(CH3)N", "formula": "C3H6N", "face": "hexagonal MoSi₂(10-11)", "about": "Part of a network of reactions for the thermal atomic layer deposition of MoSi2 on itself. The slab was cut from the crystal at rev-vdW-DF2's lattice (a = 4.612, c = 6.600 Å), and is 6.8 Å thick, with its lowest 45% of atoms held and Si outermost. In rev-vdW-DF2 it had the lowest surface energy, by only 0.7%, of 24 endings of 6 low-index faces that aren't polar, each in its smallest cell, at chemical potentials midway between those of the film's equilibria with its two neighbouring solids. In rev-vdW-DF2's tests of this slab with Cl, CO and an adatom, a finer k-mesh than the energies' moved an energy of adsorption by up to 0.02 eV (1.5%), a wider cell (where the site was the same) by 0.02 eV (1.3%), and more held layers by 0.03 eV (2.0%), where the percentages are of those energies' mean size. The solid MoSi2 of a cycle's reactions is the usual form, against which this one's static energy is +0.028 eV an atom in rev-vdW-DF2. The film is taken to be this form of the crystal, though it may grow in another, or be amorphous.", "method": "Plane-wave PAW DFT. rev-vdW-DF2 made the structures and vibrations, from starts that learned potentials proposed, and r²SCAN+rVV10, optB88-vdW and RPBE are single points on those structures. optB88-vdW is close kin to rev-vdW-DF2, so their agreement shows little, and RPBE has no dispersion, so it binds large fragments too weakly. A star marks what is adsorbed. Each fragment is alone in its cell on a clean face, where a film that grows is crowded and rough. Energies are electronic, with no zero-point energy unless they say so. The slab is Mo18Si42, with its lowest 27 atoms held, in a cell of 1.07 nm² by 25 Å, with a dipole correction. Its k-mesh is 2×2 shifted for structures and 3×3 for energies, which are extrapolated from a Gaussian smearing of 0.2 eV. Each energy had a search for lower electronic states. rev-vdW-DF2's also tested for a magnet, and the other methods have spin only where it found one. Free molecules and solids were relaxed in rev-vdW-DF2 too, in cells and meshes of their own, and each method has one cutoff for them and the slab. Atoms count as bonded within 1.22 times the sum of their covalent radii plus 0.1 Å, and hollows of different stacking aren't told apart. Wavenumbers are with the slab held still, so by the reduced mass the stretch of a bond to one of its atoms is too low, by up to about half where that atom is much the lighter.", "search": "The learned potential PET-MAD relaxed 112 starts, which were made by docking it at random sites. It then tried 64 changes to the lowest. Another learned potential relaxed 144 more starts. DFT relaxed 4 of the proposed structures.", "known_errors": ["Against 9 binding energies of H, O and small molecules on Ru, Rh and Ir, derived from measurements, the mean absolute error was 0.33 eV (29% of the mean size) in rev-vdW-DF2, 0.49 (43%) in r²SCAN+rVV10, 0.33 (29%) in optB88-vdW and 0.29 (25%) in RPBE. In rev-vdW-DF2, all of them were too strong. RPBE's error is mostly that of NH₃ and two alkanes, which it binds too weakly or not at all. In rev-vdW-DF2, 7 differences between them of over 0.2 eV (0.61 on average) were 25% off, and 100% had the right sign. So rev-vdW-DF2 missed our pass mark (0.2 eV and 25%, with differences under 50% off and 85% right in sign). Trends between faces are barely tested. No measured case had a halogen, a precursor or a large ligand, or was on Mo or a compound.", "A random 75 early fragments were searched again, about three times as hard and from another seed. In rev-vdW-DF2 that found a state over 0.1 eV lower (3% of a mean formation energy) in 6 of them, by at most 0.8 eV. The larger ones among them had had about 50 to 65 starts on PET-MAD, where later ones have 112."], "formation_energy_eV": {"reaction": "3 CH4(g) + NH3(g) → CH3C(CH3)N* + 4.5 H2(g)", "rev-vdW-DF2": 1.49, "r²SCAN+rVV10": 1.76, "optB88-vdW": 1.39, "RPBE": 2.79, "range": "1.40 eV, 75% of their mean size (0.37 eV without RPBE)", "signs": "agree"}, "in_rev-vdW-DF2": {"bonded": "N to 1 Mo and 1 Si", "bonds_to_the_slab_Å": {"N10–Si(s)": [1.82], "N10–Mo(s)": [2.23]}, "own_bonds_Å": {"C1–C5": 1.5, "C5–C6": 1.5, "C5–N10": 1.3}, "bader_charge_e": -0.75, "bader_charges_e": {"C1": 0.0, "C5": 0.65, "C6": -0.0, "N10": -1.55}, "work_function_eV": {"clean": 5.07, "with_it": 4.11}, "d_band_centre_of_the_bonded_atoms_when_clean_eV": -0.1, "largest_move_of_a_slab_atom_Å": 0.48, "wavenumbers_cm-1": "49 92 111 124 152 219 291 307 450 484 660 822 883 940 1044 1047 1215 1333 1347 1400 1405 1415 1423 1557 2898 2922 2967 2983 3000 3028", "poses_and_their_eV_above_it_on_the_structures_mesh": [["N to 1 Mo and 1 Si", 0.0], ["N to 2 Si", 0.21]], "structure_Å": "C1 0.00 0.00 2.88; H2 -0.94 -0.36 2.44; H3 -0.23 0.64 3.74; H4 0.56 -0.87 3.27; C5 0.85 0.75 1.90; C6 2.18 1.20 2.42; H7 2.97 0.52 2.05; H8 2.21 1.18 3.52; H9 2.43 2.21 2.06; N10 0.47 0.99 0.68; Mo(s) 1.39 1.87 -1.14; Si(s) -1.13 0.41 0.05"}, "run_times": ["a search for a fragment's poses with the learned potential PET-MAD (70 atoms): 683 s on 16 vCPUs (Intel Xeon).", "relaxations with a learned potential, and not DFT (70 atoms): 39 s on one shared H100.", "rev-vdW-DF2 relaxation of a slab, 5 runs (60 to 70 atoms): 35 to 359 s each on 16 vCPUs (AMD EPYC, Intel Xeon).", "rev-vdW-DF2 single point on a slab, with a search for lower electronic states, 3 runs (60 to 70 atoms): 21 to 173 s each on 16 vCPUs (AMD EPYC, Intel Xeon).", "r²SCAN+rVV10 single point on a slab, with a search for lower electronic states, 2 runs (60 to 70 atoms): 94 to 122 s each on 16 vCPUs (Intel Xeon).", "optB88-vdW single point on a slab, with a search for lower electronic states, 2 runs (60 to 70 atoms): 28 to 38 s each on 16 vCPUs (AMD EPYC, Intel Xeon).", "RPBE single point on a slab, with a search for lower electronic states, 2 runs (60 to 70 atoms): 33 to 50 s each on 16 vCPUs (Intel Xeon).", "rev-vdW-DF2 force constants of an adsorbate by finite differences in the DFT code, 2 runs (70 atoms): 380 to 1,366 s each on 16 vCPUs (Intel Xeon)."]}